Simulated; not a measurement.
{"formula": "Ti6Ni7Al16", "space_group": "Fm-3m", "property": "electric field gradients and quadrupole couplings", "method": {"name": "r²SCAN", "program": "our DFT code", "known_error": "In our tests on 74 crystals, 83 quadrupole couplings of various elements lay typically 10% from the measured ones, and within 25% four times in five, though small ones can be far off."}, "notes": ["The gradients are for atoms at rest. Vzz is the tensor's principal value of largest size. A coupling is the size of eQVzz/h, for the isotope's tabulated quadrupole moment Q (Stone, IAEA, INDC(NDS)-0833, 2021). A site's number counts its element's sites in the structure's order."], "caution": "Some of these results are doubtful; see the notes after them.", "values": {"sites": {"Ti": {"Vzz_1e21_V_per_m2": 1.85, "asymmetry": 0.0, "isotope": "49Ti", "quadrupole_coupling_size_MHz": 11.0, "highest_NQR_line_MHz": 2.36}, "Ni1": {"Vzz_1e21_V_per_m2": 0.0}, "Ni2": {"Vzz_1e21_V_per_m2": 2.64, "asymmetry": 0.45, "isotope": "61Ni", "quadrupole_coupling_size_MHz": 10.3, "highest_NQR_line_MHz": 5.35}, "Al1": {"Vzz_1e21_V_per_m2": -0.43, "asymmetry": 0.0, "Vzz_axis": "along ⟨111⟩ (towards a neighbouring Ni)", "isotope": "27Al", "quadrupole_coupling_size_MHz": 1.52, "highest_NQR_line_MHz": 0.455}, "Al2": {"Vzz_1e21_V_per_m2": 1.22, "asymmetry": 0.0, "Vzz_axis": "along ⟨111⟩", "isotope": "27Al", "quadrupole_coupling_size_MHz": 4.31, "highest_NQR_line_MHz": 1.29}}}, "structure": {"cell": {"a": 11.734}, "sites": [["Ti", "24e", 0.3173, 0, 0], ["Ni", "4a", 0, 0, 0], ["Ni", "24d", 0, 0.25, 0.25], ["Al", "32f", 0.119, 0.119, 0.119], ["Al", "32f", 0.3372, 0.3372, 0.3372]], "relaxed_in": "r²SCAN", "starting_structure": "a calculated one from the Materials Project"}, "ground_state": {"method": "r²SCAN", "program": "our DFT code", "energy_above_hull_meV_per_atom": 0, "magnetic_order": "none"}, "notes_on_the_results": {"notes": ["By Löwdin's projections, Al1's p orbital along the axis of Vzz holds 0.77 electrons, and the two across it 0.82 each on average; Al2's p orbital along the axis of Vzz holds 0.82 electrons, and the two across it 0.86 each on average. These counts move charge from anions to cations, so they compare only between sites with like neighbours, and to about 0.03 electron. In our tests an imbalance of under 0.2 electron followed the gradient poorly.", "The gradient at Ni2 is less sure than the known error says. In our repeats of gradients over 0.3 × 10²¹ V/m² that passed our other checks, our DFT code's and VASP's sizes differed by over a quarter at 17 of 48 sites of Ni and 12 of 44 of Ir, against 4% of all others.", "At Ti and Ni2, a coarser mesh of k-points may change the gradient by up to a quarter, or by 0.04 × 10²¹ V/m² where it is small."]}, "run_times": {"this_property": ["Our DFT code, r²SCAN single point with electric field gradients (29 atoms, 7×7×7 k-mesh): 9 s on 16 vCPUs (AMD EPYC).", "Our DFT code, r²SCAN single point with electric field gradients (29 atoms, 5×5×5 k-mesh): 14 s on 4 vCPUs (AMD EPYC).", "Our DFT code, r²SCAN single point (29 atoms, 6×6×6 k-mesh): 12 s on 16 vCPUs (AMD EPYC).", "Together these used 6.5 vCPU-minutes."]}}